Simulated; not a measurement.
{"formula": "Bi3InTe4", "space_group": "I4/mmm", "property": "electric field gradients and quadrupole couplings", "method": {"name": "r²SCAN+rVV10", "program": "dft", "known_error": "In our tests on 74 crystals, 83 quadrupole couplings of various elements lay typically 10% from the measured ones, and within 25% four times in five, though small ones can be far off."}, "notes": ["The gradients are for atoms at rest. Vzz is the tensor's principal value of largest size. A coupling is the size of eQVzz/h, for the isotope's tabulated quadrupole moment Q (Stone, IAEA, INDC(NDS)-0833, 2021, and for Bi arXiv:2503.19488). A site's number counts its element's sites in the structure's order. The gradients are calculated with harder PAW data than usual, which can change the gradients at elements other than Bi by about a tenth.", "Spin–orbit coupling is left out, which can move the gradients at and beside Bi, In and Te. In our tests it moved some heavy elements' by next to nothing, and Bi's in Bi₂Se₃ by over half."], "caution": "Some of these results are doubtful; see the notes after them.", "values": {"sites": {"Bi1": {"Vzz_1e21_V_per_m2": 33.2, "asymmetry": 0.0, "Vzz_axis": "along c (towards a neighbouring Te)", "isotope": "209Bi", "quadrupole_coupling_size_MHz": 338, "highest_NQR_line_MHz": 56.4}, "Bi2": {"Vzz_1e21_V_per_m2": 9.17, "asymmetry": 0.0, "Vzz_axis": "along c (towards a neighbouring Te)", "isotope": "209Bi", "quadrupole_coupling_size_MHz": 93.6, "highest_NQR_line_MHz": 15.6}, "In": {"Vzz_1e21_V_per_m2": 1.37, "asymmetry": 0.0, "isotope": "115In", "quadrupole_coupling_size_MHz": 25.5, "highest_NQR_line_MHz": 4.25}, "Te1": {"Vzz_1e21_V_per_m2": -16.9, "asymmetry": 0.01}, "Te2": {"Vzz_1e21_V_per_m2": -7.26, "asymmetry": 0.0}}}, "structure": {"cell": {"a": 6.448, "c": 12.633}, "sites": [["Bi", "2a", 0, 0, 0], ["Bi", "4d", 0, 0.5, 0.25], ["In", "2b", 0, 0, 0.5], ["Te", "4c", 0, 0.5, 0], ["Te", "4e", 0, 0, 0.2476]], "relaxed_in": "r²SCAN+rVV10", "starting_structure": "a calculated one from the Alexandria database"}, "ground_state": {"method": "r²SCAN+rVV10", "program": "dft", "energy_above_hull_meV_per_atom": 108, "magnetic_order": "none"}, "notes_on_the_results": {"notes": ["By Löwdin's projections, Bi1's p orbital along the axis of Vzz holds 0.84 electrons, and the two across it 0.99 each on average; Bi2's p orbital along the axis of Vzz holds 0.89 electrons, and the two across it 0.98 each on average. These counts move charge from anions to cations, so they compare only between sites with like neighbours, and to about 0.03 electron. In our tests an imbalance of under 0.2 electron followed the gradient poorly.", "At In, Te1 and Te2, a coarser mesh of k-points may change the gradient by up to a quarter, or by 0.04 × 10²¹ V/m² where it is small.", "The remaining notes are on the crystal's structure and ground state.", "The crystal's relaxation began in space group Pmmn with 16 atoms in the primitive cell, and ended within 0.03 Å of the higher symmetry of space group I4/mmm.", "Another structure of this formula, one from the Materials Project in space group Pm, lies 79 meV per atom below the crystal."]}, "run_times": {"this_property": ["r²SCAN+rVV10 single point with electric field gradients, 2 runs (8 atoms, 800 eV cutoff): 19 s (800 k-points) and 41 s (1,600 k-points) on 16 vCPUs (AMD EPYC).", "r²SCAN+rVV10 single point (8 atoms, 392 k-points): 40 s on 4 vCPUs (Intel Xeon).", "Together these used 19 vCPU-minutes."]}}